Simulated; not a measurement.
{"formula": "Rh2MnSi", "space_group": "Fm-3m", "property": "Bader charges", "method": {"name": "r²SCAN, with Bader's analysis of the density", "program": "our DFT code", "known_error": "In our tests on over 100 crystals, our DFT code's and VASP's mean charges of an element differed by 0.01 e in the median, and by about 0.3 e at most, in perchlorates, where our DFT code's match a calculation with all the electrons."}, "notes": ["A Bader charge is not an oxidation state: in a salt it's usually smaller, and in an alloy it also counts how the atoms share the space.", "Our own script averages the atoms' charges, and gives any maximum of the density on a bond between two like atoms of a non-metal or metalloid to those atoms.", "Electrons between the atoms, as in an electride, count as an atom's unless the density has a maximum there.", "The remaining notes are on the crystal's structure and ground state.", "r²SCAN can give a metal moments that are too large, or that the real one lacks, and can choose the wrong order."], "structure": {"cell": {"a": 5.948}, "sites": [["Rh", "8c", 0.25, 0.25, 0.25], ["Mn", "4a", 0, 0, 0], ["Si", "4b", 0.5, 0.5, 0.5]], "relaxed_in": "r²SCAN", "starting_structure": "a calculated one from the Open Quantum Materials Database"}, "values": {"mean_charges_e": {"Rh": -0.72, "Mn": 0.89, "Si": 0.54}, "mean_basin_volumes_Å3": {"Rh": 15.9, "Mn": 9.4, "Si": 11.4}}, "ground_state": {"method": "r²SCAN", "program": "our DFT code", "energy_above_hull_meV_per_atom": 0, "magnetic_order": "ferromagnetic"}, "run_times": {"this_property": ["Our DFT code, r²SCAN single point with Bader charges (4 atoms, 16×16×16 k-mesh, spin-polarised): 32 s on 4 vCPUs (AMD EPYC)."]}}